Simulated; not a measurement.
{"material": "amorphous Ta₆₉Te₃₁ oxide", "family": "optical oxide films and glasses", "design": {"base": "Ta", "second": "Te", "second_percent": 31, "third": null, "third_percent": 0, "fourth": null, "fourth_percent": 0}, "nominal_atomic_percent": {"O": 70.1, "Ta": 20.63, "Te": 9.27}, "method": "One cell of this glass, which learned potentials quenched from the melt and DFT then relaxed. One cell's values scatter about the glass's. Springs kept the hot anions from pairing. So fast a quench leaves more disorder than a real glass has, and the composition may really crystallise or unmix. VASP then calculated the cells in r²SCAN+rVV10 at one k-point, without spin. A cell counts as relaxed if no force is over 0.15 eV/Å. A learned potential proposes how the ions follow a strain or a field, and directions in which it slides are pinned. That can leave one cell's modulus a fifth too high. The moduli are Voigt's averages, an upper bound. Neighbours are counted within 1.32 times the cation's usual distance to its three nearest anions, and their means are over the cations. The mean bond length averages each kind of bond's median. The formation energy is from the elements' crystals and molecules, whose runs had their own cutoff and k-meshes, with no correction. The electrons' responses are plain r²SCAN's. The spectrum is of independent electrons on a finer mesh, with the empty bands raised by HSE06's shift. Tauc's line is fitted where α is 30,000 to 200,000 per cm, and no gap is given where it ends well below the cells' lowest transitions. The index is at 633 nm, from ε∞ in a finite field, with that spectrum's dispersion.", "check_against_measurements": {"summary": "Against measurements on dense films and bulk glasses of oxides and oxynitrides, this method's mean error, and its root-mean-square error in a change, were: density 1% low and 5% (45 cases); Young's modulus 18% low and 21% (29 cases); index 1% high and 3% (34 cases); dielectric constant κ 3% low and 37% (76 cases); Tauc gap 13% low and 23% (31 cases, and 1 with no value). Over amorphous materials of all sorts, they were 1% high and 2% for 50 bond lengths, and 1% high and 13% for 53 coordination numbers. No formation energy or thermal conductivity was compared.", "properties": {"density": {"bar": "met", "least_change_taken_as_resolved": "12%"}, "Young's modulus": {"bar": "missed, with an error in a change of 21% (23% among films), against a bar of 11% and 64% for predicting no change", "least_change_taken_as_resolved": "26%"}, "refractive index": {"bar": "missed, with an error in a change of 4.1% among films, against a bar of 3.5% and 19% for predicting no change", "least_change_taken_as_resolved": "7%"}, "dielectric constant κ": {"bar": "missed, with an error in a change of 37% (45% among films), against a bar of 15% and 90% for predicting no change", "least_change_taken_as_resolved": "57%"}, "Tauc gap": {"bar": "missed, with an error in a change of 23%, against a bar of 9% and 39% for predicting no change", "least_change_taken_as_resolved": "26%"}, "mean bond length": {"bar": "missed, with an error in a change of 2.7% among films, against a bar of 2% and 22% for predicting no change", "least_change_taken_as_resolved": "4%"}, "mean coordination number": {"bar": "missed, with an error in a change of 13% (15% among films), against a bar of 10% and 69% for predicting no change", "least_change_taken_as_resolved": "17%"}}}, "atoms_in_the_cell": {"O": 68, "Ta": 20, "Te": 9}, "density_g_per_cm3": 6.649, "youngs_modulus_gpa": 74.133, "mean_coordination": 5.241, "mean_bond_length_angstrom": 1.967, "formation_energy_ev_per_atom": -2.493, "static_dielectric_constant": 21.473, "refractive_index": 2.087, "tauc_gap_ev": 4.356, "bulk_modulus_gpa": 48.255, "shear_modulus_gpa": 29.797, "electronic_dielectric_constant": 4.16, "hse06_gap_between_levels_at_gamma_ev": 4.425, "failures": [], "structure_from_the_learned_potential": {"cubic_cell_side_angstrom": 11.353, "positions_angstrom": {"O": [[0.072, 8.942, 3.779], [2.63, 2.153, 2.607], [9.991, 8.914, 9.521], [1.855, 7.773, 8.205], [9.886, 10.789, 7.251], [6.057, 5.902, 5.951], [6.364, 10.15, 11.195], [10.026, 5.402, 11.123], [5.728, 0.518, 6.705], [6.19, 7.897, 9.394], [1.079, 6.832, 5.476], [10.96, 6.271, 3.233], [4.721, 1.151, 4.125], [10.898, 8.989, 0.947], [7.682, 10.293, 8.218], [2.306, 2.064, 5.235], [0.133, 3.269, 9.576], [9.282, 11.033, 0.071], [2.033, 10.287, 0.705], [4.28, 6.933, 7.656], [2.53, 8.962, 5.975], [3.841, 9.274, 10.122], [2.599, 0.23, 9.617], [4.173, 6.735, 2.722], [8.039, 3.264, 9.457], [9.628, 2.691, 0.05], [2.412, 5.338, 10.456], [2.379, 2.841, 8.142], [4.159, 7.408, 5.045], [2.103, 10.822, 3.31], [0.588, 0.905, 7.844], [9.966, 2.44, 7.187], [6.241, 0.545, 2.184], [2.333, 2.552, 11.042], [0.231, 0.887, 10.762], [0.452, 3.955, 6.121], [8.021, 7.684, 7.426], [9.828, 4.95, 8.249], [10.504, 8.458, 6.526], [6.587, 7.855, 1.024], [9.086, 1.391, 2.326], [6.55, 5.404, 8.587], [4.227, 6.929, 0.083], [8.191, 9.521, 2.069], [6.059, 8.9, 3.43], [2.081, 5.405, 7.669], [9.796, 6.026, 5.767], [0.302, 2.401, 1.952], [5.754, 8.945, 6.795], [8.894, 6.663, 1.666], [11.352, 0.021, 2.241], [1.566, 7.565, 10.908], [9.434, 3.732, 4.531], [0.815, 5.068, 1.273], [0.727, 11.173, 5.491], [10.931, 1.641, 4.464], [4.792, 3.918, 3.833], [4.328, 3.022, 6.556], [6.992, 2.626, 3.674], [7.872, 3.87, 6.612], [6.63, 6.116, 3.423], [3.248, 4.664, 1.508], [4.552, 9.409, 1.507], [3.17, 11.332, 6.85], [8.733, 0.825, 5.37], [2.037, 7.932, 2.042], [8.854, 7.873, 4.166], [3.248, 5.207, 5.528]], "Ta": [[0.924, 9.573, 2.241], [2.647, 6.413, 0.863], [10.746, 7.426, 4.835], [6.387, 10.137, 1.718], [1.404, 1.722, 9.385], [2.277, 3.785, 6.517], [4.113, 1.353, 5.896], [9.234, 9.07, 7.799], [1.206, 1.123, 3.512], [10.344, 1.144, 0.811], [9.862, 4.311, 6.415], [9.823, 3.99, 9.914], [6.154, 7.022, 7.529], [7.666, 7.57, 2.799], [5.377, 8.372, 10.97], [8.783, 2.074, 4.001], [2.719, 7.036, 6.49], [10.505, 0.909, 6.341], [5.002, 5.689, 4.377], [1.92, 3.338, 1.258]], "Te": [[9.239, 9.15, 0.074], [1.223, 6.318, 9.335], [1.582, 10.274, 6.94], [5.364, 2.318, 2.765], [4.069, 8.569, 3.321], [2.04, 9.808, 10.268], [10.23, 5.218, 1.833], [6.778, 3.599, 8.093], [5.83, 10.398, 7.957]]}}, "structure_relaxed_by_dft": {"cubic_cell_side_angstrom": 11.351, "positions_angstrom": {"O": [[0.061, 8.944, 3.762], [2.657, 2.253, 2.553], [9.953, 8.855, 9.541], [1.848, 7.74, 8.256], [9.905, 10.806, 7.369], [6.032, 5.876, 5.97], [6.393, 10.126, 11.199], [10.026, 5.385, 11.143], [5.723, 0.476, 6.609], [6.175, 7.895, 9.388], [1.087, 6.864, 5.469], [10.969, 6.287, 3.225], [4.656, 1.146, 4.036], [10.926, 9.016, 0.926], [7.653, 10.297, 8.171], [2.268, 2.048, 5.177], [0.156, 3.274, 9.61], [9.279, 10.997, 0.042], [2.062, 10.327, 0.727], [4.268, 6.903, 7.675], [2.545, 8.968, 6.057], [3.835, 9.273, 10.15], [2.593, 0.193, 9.589], [4.143, 6.765, 2.741], [8.014, 3.279, 9.445], [9.611, 2.655, 0.007], [2.394, 5.313, 10.485], [2.411, 2.847, 8.137], [4.164, 7.419, 5.057], [2.07, 10.892, 3.327], [0.613, 0.936, 7.835], [9.973, 2.42, 7.164], [6.252, 0.574, 2.148], [2.425, 2.529, 10.987], [0.252, 0.884, 10.75], [0.452, 3.957, 6.096], [7.992, 7.701, 7.375], [9.828, 4.921, 8.235], [10.479, 8.479, 6.518], [6.598, 7.82, 1.027], [9.082, 1.437, 2.303], [6.588, 5.421, 8.587], [4.229, 6.915, 0.078], [8.184, 9.506, 2.08], [6.05, 8.889, 3.439], [2.05, 5.398, 7.677], [9.81, 6.012, 5.755], [0.333, 2.417, 1.888], [5.702, 8.944, 6.811], [8.91, 6.648, 1.688], [11.334, 0.05, 2.212], [1.566, 7.545, 10.927], [9.425, 3.713, 4.508], [0.813, 5.1, 1.282], [0.682, 11.041, 5.581], [10.953, 1.621, 4.445], [4.79, 3.915, 3.824], [4.31, 2.999, 6.488], [6.959, 2.546, 3.773], [7.869, 3.86, 6.616], [6.624, 6.111, 3.434], [3.27, 4.685, 1.506], [4.566, 9.384, 1.524], [3.148, 0.005, 6.842], [8.775, 0.73, 5.342], [2.047, 7.976, 2.05], [8.85, 7.88, 4.175], [3.248, 5.219, 5.535]], "Ta": [[0.932, 9.619, 2.262], [2.65, 6.438, 0.902], [10.731, 7.437, 4.844], [6.391, 10.153, 1.725], [1.426, 1.736, 9.385], [2.279, 3.801, 6.516], [4.094, 1.325, 5.831], [9.21, 9.073, 7.809], [1.221, 1.231, 3.438], [10.331, 1.109, 0.783], [9.866, 4.283, 6.401], [9.811, 3.983, 9.916], [6.147, 7.031, 7.535], [7.66, 7.565, 2.803], [5.378, 8.361, 10.987], [8.79, 2.037, 4.013], [2.711, 7.042, 6.523], [10.518, 0.861, 6.339], [4.998, 5.695, 4.383], [1.941, 3.385, 1.161]], "Te": [[9.256, 9.114, 0.087], [1.198, 6.3, 9.378], [1.594, 10.275, 7.029], [5.383, 2.351, 2.762], [4.069, 8.591, 3.359], [2.036, 9.812, 10.306], [10.241, 5.215, 1.858], [6.768, 3.622, 8.086], [5.807, 10.422, 7.923]]}}, "run_times": ["melt and quench on the learned potential PET-MAD-S 1.6 (with VASP's single points, to correct its pressure), 6 runs (97 atoms): 7,000 to 22,588 s each on 4 vCPUs (AMD EPYC).", "r²SCAN+rVV10 relaxation in VASP, 6 runs (97 atoms): 528 to 1,998 s each on 16 vCPUs (AMD EPYC).", "r²SCAN response to a field in VASP, 4 runs (97 atoms): 1,382 to 2,610 s each on 16 vCPUs (AMD EPYC, Intel Xeon).", "r²SCAN response to a field in VASP (again, by damped steps, as the Born charges had missed their sum rule), 2 runs (97 atoms): 1,806 to 1,958 s each on 16 vCPUs (Intel Xeon).", "r²SCAN+rVV10 force constants in VASP, 4 runs (97 atoms): 518 to 1,129 s each on 16 vCPUs (AMD EPYC, Intel Xeon).", "r²SCAN+rVV10 elastic constants in VASP, 6 runs (97 atoms): 889 to 2,196 s each on 16 vCPUs (AMD EPYC, Intel Xeon).", "HSE06 levels in VASP, 4 runs (97 atoms): 217 to 368 s each on 16 vCPUs (AMD EPYC).", "r²SCAN optical spectrum in VASP, 4 runs (97 atoms): 460 to 951 s each on 16 vCPUs (AMD EPYC, Intel Xeon)."]}